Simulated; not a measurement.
{"formula": "ZrCrMn", "space_group": "Pm", "property": "orbital make-up of the electronic states", "method": {"name": "r²SCAN, with Löwdin's projections of the states", "program": "our DFT code", "known_error": "In our tests on 61 crystals, our DFT code and VASP agreed within 0.05 eV on a centre and 1 point on a share nine times in ten, but another choice of orbitals often changes a share by 10 to 60% of itself, and typically moves a centre by 0.1 eV, or by 0.3 for an early metal's d and 0.7 for a metal's p."}, "notes": ["Our DFT code projects the states on free atoms' orbitals, made orthogonal by Löwdin's method, and our own script averages over energy, so counts and shares are approximate.", "A shell's centre is the mean energy of the middle 80% of its filled states, over all its element's atoms, and its marks are the means around their 10% and 90% points. Its count includes its share of the bonds, so a formally empty shell has one too.", "Energies are from the Fermi level, and states are counted down to −12 eV, or −17 for Zr 4d and Cr 3d. A shell may have gaps between its marks, so its centre is a mean and needn't be a level. Weight in a distant band can pull a mark far out, and the centre too.", "Densities of states are of both spins, and are converged to about 5%, except beside narrow peaks and in dips. Those at the Fermi level are averaged over about 0.1 eV, so beside a steep edge they take in its tail.", "The rest of the states lies in shells that aren't named, such as most elements' outer s, or in no orbital, as between the atoms. Most metals' empty p shells aren't projected on, so their neighbours' counts and shares take in part of that weight.", "The remaining notes are on the crystal's structure and ground state.", "r²SCAN puts the magnetic metals Cr, Fe and Co too low in energy beside many of their compounds, so one that has been made can seem unstable, most of all where that element is among its competing phases.", "A non-collinear magnetic order, of which none was calculated, may be lower.", "r²SCAN can give a metal moments that are too large, or that the real one lacks, and can choose the wrong order.", "r²SCAN's large moments on Cr or Mn made several metals' volumes over 5% too large in our tests."], "structure": {"cell": {"a": 5.173, "b": 8.503, "c": 5.177, "beta": 118.82}, "sites": [["Zr", "2c", 0, 0.1861, 0], ["Zr", "2c", 0.3354, 0.3124, 0.6622], ["Cr", "1a", 0.4871, 0, 0.519], ["Cr", "1a", 0.9946, 0, 0.5089], ["Cr", "2c", 0.6704, 0.2519, 0.3282], ["Mn", "1a", 0.4942, 0, 0.008], ["Mn", "1b", 0.3494, 0.5, 0.1509], ["Mn", "1b", 0.8492, 0.5, 0.6505], ["Mn", "1b", 0.8575, 0.5, 0.1404]], "relaxed_in": "r²SCAN", "starting_structure": "a calculated one from the Materials Project"}, "values": {"filled_shells": {"Zr 4d": {"electrons_per_atom": 3.2, "centre_eV": -1.69, "lower_mark_eV": -3.8, "upper_mark_eV": -0.3}, "Cr 3d": {"electrons_per_atom": 5.0, "centre_eV": -1.92, "lower_mark_eV": -3.3, "upper_mark_eV": -0.6}, "Mn 3d": {"electrons_per_atom": 5.6, "centre_eV": -2.75, "lower_mark_eV": -3.8, "upper_mark_eV": -0.9}}, "states_at_the_fermi_level_per_eV_per_atom": 0.69, "mean_states_per_eV_per_atom_in_ranges_from_the_fermi_level": {"−1.5 to 0 eV": 1.14, "−0.3 to 0 eV": 0.89, "0 to 0.3 eV": 0.68, "0 to 1.5 eV": 1.07}, "shares_at_the_fermi_level_percent": {"Zr 4d": 38, "Cr 3d": 25, "Mn 3d": 18, "the rest": 19}, "states_at_the_fermi_level_per_eV_per_atom_of_its_element": {"Zr 4d": 0.77, "Cr 3d": 0.53, "Mn 3d": 0.38}}, "ground_state": {"method": "r²SCAN", "program": "our DFT code", "energy_above_hull_meV_per_atom": 59, "magnetic_order": "ferrimagnetic"}, "notes_on_the_results": {"notes": ["Within 1.5 eV of the Fermi level the density of states, per eV and atom and averaged over about 0.1 eV, is highest (1.35) at +0.75 eV. Within 1.5 eV of the Fermi level it is lowest (0.66) at +0.05 eV.", "The remaining notes are on the crystal's structure and ground state.", "The crystal's relaxation began in space group Amm2 with 12 atoms in the primitive cell, and didn't keep that symmetry."]}, "run_times": {"this_property": ["Our DFT code, r²SCAN single point with density of states (12 atoms, 256 k-points, 1,800-point k-mesh for the density of states, spin-polarised): 4.5 min on 16 vCPUs (AMD EPYC)."]}}